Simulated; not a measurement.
{"formula": "MgAg2Ga5", "space_group": "Pbam", "property": "plasma frequency and Fermi velocity", "method": {"name": "r²SCAN", "program": "The DFT code and BoltzTraP2 26.3.1", "known_error": "In our tests on 28 metals, its plasma frequencies missed the measured ones by 13% in the median and were mostly too high, most of all in the magnets Fe and FeSn, at 1.7 and 2.6 times the measured."}, "notes": ["BoltzTraP2 interpolated the bands from 16755 irreducible k-points. The sums over the Fermi surface are at 300 K, without spin–orbit coupling. The plasma frequency is Drude's, unscreened. All electrons are taken to have one mean free path λ, which isn't calculated. Correlations that make electrons heavier are left out."], "values": {"plasma_frequency_eV": 7.06, "rms_fermi_velocity_1e5_m_per_s": 10.4, "resistivity_times_mean_free_path_1e-16_ohm_m2": 11.0, "lowest_plasma_frequency_eV": 6.29, "highest_plasma_frequency_eV": 7.83, "resistivity_times_mean_free_path_along_best_axis_1e-16_ohm_m2": 9.14, "resistivity_times_mean_free_path_along_worst_axis_1e-16_ohm_m2": 13.8}, "structure": {"cell": {"a": 5.441, "b": 13.222, "c": 3.957}, "sites": [["Mg", "2a", 0, 0, 0], ["Ag", "4h", 0.2394, 0.1263, 0.5], ["Ga", "2c", 0, 0.5, 0], ["Ga", "4g", 0.0003, 0.2472, 0], ["Ga", "4h", 0.2357, 0.3738, 0.5]], "relaxed_in": "r²SCAN", "starting_structure": "a calculated one from the Alexandria database"}, "ground_state": {"method": "r²SCAN", "program": "dft", "energy_above_hull_meV_per_atom": 108, "magnetic_order": "none"}, "notes_on_the_results": {"notes": ["The plasma frequency is 7.83 eV along c, 6.96 along a and 6.29 along b, with a root mean square of 7.06. On their own k-mesh, these sums have 0.31 states per eV and atom at the Fermi level.", "The resistivity times λ is 9.14 × 10⁻¹⁶ Ω m² along c, 10.9 along a and 13.8 along b, with a harmonic mean of 11.0."]}, "run_times": {"this_property": ["r²SCAN single point with band energies, 37 runs (16 atoms, 180 k-points): from 16 s (bands at 64 k-points) to 2.7 min (bands at 985 k-points) on 16 vCPUs, summing to 47 min.", "BoltzTraP2, band interpolation and Boltzmann transport, 5 runs (16 atoms): from 12 s (12 bands, 64 irreducible k-points) to 58 s (14 bands, 2,244 irreducible k-points) on 4 vCPUs (AMD EPYC), summing to 2.3 min.", "BoltzTraP2, band interpolation and Boltzmann transport, 2 runs (16 atoms, 14 bands): 2.2 min (6,049 irreducible k-points) and 19 min (16,755 irreducible k-points) on 32 vCPUs (Intel Xeon).", "Together these used 24 vCPU-hours."]}}